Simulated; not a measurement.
{"formula": "LaAuS2", "space_group": "Pnnm", "property": "infrared spectrum", "method": {"name": "r²SCAN+rVV10, from the harmonic vibrations at Γ and the Born charges, with the response to a field in r²SCAN", "program": "dft", "known_error": "In our tests of r²SCAN on 200 measured infrared and Raman lines of 41 crystals, half of the frequencies were within 1.6% and nine in ten within 7%, soft ones worst, but no intensity was compared with a measurement."}, "notes": ["Only a few kinds of bond are examined in naming a mode's motion, so it may also stretch others.", "The lines are at their harmonic, transverse frequencies. Stability away from Γ wasn't calculated. Intensities are areas, averaged over directions and for a mole of the formula as it's written. A relative one has the largest as 100, and is null where symmetry forbids the line. Brackets give the direction of the field that is absorbed. Only the main shares of the kinetic energy are given.", "The values leave out spin–orbit coupling.", "The remaining notes are on the crystal's structure and ground state.", "The gap in r²SCAN+rVV10 is typically 20 to 30% too narrow, by our tests.", "With spin–orbit coupling a gap in r²SCAN+rVV10 is usually too narrow, so it needn't be nearer the real one than the gap without."], "caution": "Some of these results are doubtful; see the notes after them.", "structure": {"cell": {"a": 6.178, "b": 7.369, "c": 4.428}, "sites": [["La", "2a", 0, 0, 0], ["Au", "2c", 0, 0.5, 0], ["S", "4g", 0.2974, 0.3086, 0]], "relaxed_in": "r²SCAN+rVV10", "starting_structure": "a calculated one from the Alexandria database"}, "values": {"infrared_active_lines": 12, "strongest_line_cm-1": 225, "its_intensity_km_per_mol": 496, "total_intensity_km_per_mol": 1483, "highest_polar_longitudinal_frequency_cm-1": 341, "lines": [{"frequency_cm-1": 32, "symmetry": "B3u (∥ a)", "relative_intensity": 12, "raman_active": false, "kinetic_energy": "La 47%, Au 38%"}, {"frequency_cm-1": 39, "symmetry": "Au", "relative_intensity": null, "raman_active": false, "kinetic_energy": "Au 69%, La 23%", "motion": "shifts AuS₂ groups"}, {"frequency_cm-1": 44, "symmetry": "B2u (∥ b)", "relative_intensity": 5, "raman_active": false, "kinetic_energy": "Au 72%, S 16%", "motion": "shifts AuS₂ groups"}, {"frequency_cm-1": 48, "symmetry": "Au", "relative_intensity": null, "raman_active": false, "kinetic_energy": "La 59%, Au 30%"}, {"frequency_cm-1": 49, "symmetry": "B3u (∥ a)", "relative_intensity": 0, "raman_active": false, "kinetic_energy": "Au 88%", "motion": "shifts AuS₂ groups"}, {"frequency_cm-1": 55, "symmetry": "B1u (∥ c)", "relative_intensity": 4, "raman_active": false, "kinetic_energy": "Au 49%, La 44%"}, {"frequency_cm-1": 57, "symmetry": "B2u (∥ b)", "relative_intensity": 5, "raman_active": false, "kinetic_energy": "Au 55%, La 42%"}, {"frequency_cm-1": 101, "symmetry": "B2u (∥ b)", "relative_intensity": 0, "raman_active": false, "kinetic_energy": "La 98%"}, {"frequency_cm-1": 121, "symmetry": "B3u (∥ a)", "relative_intensity": 0, "raman_active": false, "kinetic_energy": "La 98%"}, {"frequency_cm-1": 188, "symmetry": "B2g", "relative_intensity": null, "raman_active": true, "kinetic_energy": "S 100%", "motion": "turns AuS₂ groups"}, {"frequency_cm-1": 190, "symmetry": "B3g", "relative_intensity": null, "raman_active": true, "kinetic_energy": "S 100%", "motion": "turns AuS₂ groups"}, {"frequency_cm-1": 194, "symmetry": "B1u (∥ c)", "relative_intensity": 86, "raman_active": false, "kinetic_energy": "S 77%, La 21%", "motion": "bends AuS₂ groups"}, {"frequency_cm-1": 201, "symmetry": "Au", "relative_intensity": null, "raman_active": false, "kinetic_energy": "S 81%, La 18%", "motion": "bends AuS₂ groups"}, {"frequency_cm-1": 225, "symmetry": "B2u (∥ b)", "relative_intensity": 100, "raman_active": false, "kinetic_energy": "S 85%", "motion": "bends AuS₂ groups"}, {"frequency_cm-1": 234, "symmetry": "B3u (∥ a)", "relative_intensity": 65, "raman_active": false, "kinetic_energy": "S 89%", "motion": "bends AuS₂ groups"}, {"frequency_cm-1": 247, "symmetry": "Ag", "relative_intensity": null, "raman_active": true, "kinetic_energy": "S 100%", "motion": "turns AuS₂ groups"}, {"frequency_cm-1": 292, "symmetry": "B1g", "relative_intensity": null, "raman_active": true, "kinetic_energy": "S 100%", "motion": "turns AuS₂ groups"}, {"frequency_cm-1": 308, "symmetry": "Ag", "relative_intensity": null, "raman_active": true, "kinetic_energy": "S 100%", "motion": "stretches Au–S symmetrically"}, {"frequency_cm-1": 321, "symmetry": "B3u (∥ a)", "relative_intensity": 14, "raman_active": false, "kinetic_energy": "S 77%, Au 23%", "motion": "stretches Au–S antisymmetrically"}, {"frequency_cm-1": 334, "symmetry": "B2u (∥ b)", "relative_intensity": 7, "raman_active": false, "kinetic_energy": "S 80%, Au 20%", "motion": "stretches Au–S antisymmetrically"}, {"frequency_cm-1": 341, "symmetry": "B1g", "relative_intensity": null, "raman_active": true, "kinetic_energy": "S 100%", "motion": "stretches Au–S symmetrically"}]}, "ground_state": {"method": "r²SCAN+rVV10", "program": "dft", "energy_above_hull_meV_per_atom": 59, "magnetic_order": "none"}, "notes_on_the_results": {"notes": ["By symmetry, the optical modes are 2Ag + 2B1g + B2g + B3g, seen in Raman spectra alone; 2B1u + 5B2u + 5B3u, seen in infrared spectra alone; and 3Au, seen in neither.", "The second strongest line, at 194 cm⁻¹, is 86% as strong as the strongest, so a small error could make them change places.", "The Born charges, as means over directions and each element's atoms, are 4.58 for La, 0.09 for Au and −2.33 for S. A line's dipole needn't follow from the mean Born charges, since their principal values run from −0.36 to 0.62 for Au and from −2.99 to −1.83 for S.", "The remaining notes are on the crystal's structure and ground state.", "An estimate puts this formula's other structure higher. It rests on a stored DFT result in the DFT code's r²SCAN, shifted by a fit to the scale of the DFT code's r²SCAN+rVV10. Only the shift depends on a structure that a learned potential relaxed."]}, "run_times": {"this_property": ["r²SCAN+rVV10 finite-difference Γ-point phonons with their ground state (8 atoms, 72 k-points): 34 s on 16 vCPUs (AMD EPYC).", "r²SCAN DFPT permittivity and Born charges with their ground state (8 atoms, 72 k-points, further k-points of its own for the field's response): 18 s on 16 vCPUs (AMD EPYC).", "Together these used 14 vCPU-minutes."]}}